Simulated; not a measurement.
{"material": "amorphous Be₂La₂O₅ on Si₃Ge", "family": "amorphous insulators on silicon, germanium and other cubic channels", "design": {"channel": "Si3Ge", "host": "La", "guest": "Be", "share": 0.5, "nitrogen": 0}, "what": "one periodic stack of amorphous Be₂La₂O₅ and Si₃Ge(001), with two interfaces", "formula": "Be28La28Ge24O86Si64", "method": "A stack is periodic, with two abrupt interfaces on Si₃Ge(001), and has no native oxide, interlayer, hydrogen or fixed charge. The insulator has just enough extra anions to take the electrons of the faces' cut bonds. The channel is an unstrained, ordered cell of eight atoms, and not a random alloy. The insulator was melted and quenched between the faces by the learned potential PET-MAD, with every mass set to 25 u, under restraints that keep the channel whole, its back bonds free of anions, the anions apart and the film unpolarised. Then r²SCAN relaxed it for up to about eight steps at one k-point, with the channel's inner planes held, and lined up the two sides by the potentials at their atoms. The insulator's edges are medians over 6 cells of the glass alone, which PET-MAD quenched and r²SCAN relaxed. They are from PBE0 with 1/ε∞ of exact exchange, in one snapshot of PET-MAD's zero-point and 300 K vibrations. The channel's edges are HSE06's at r²SCAN's lattice, with the valence edge raised as spin–orbit coupling raises r²SCAN's. The code is our DFT code, but for the channel's lattice and spin–orbit shift and the glass's ε∞, which are VASP's.", "check_against_measurements": {"summary": "This method failed its check, against internal photoemission from one group on 12 channels and photoemission from seven groups on silicon. Between channels, a change in the insulator's conduction edge over the channel's valence edge was 0.68 eV off (root mean square), where 0.5 was allowed and predicting no change gives 0.70. A change of insulator was 0.69 eV off for electrons, against 0.64, and 0.87 for holes, against 0.92. Without silica, both were about twice as far off as predicting no change. Against internal photoemission, the conduction edges of insulators other than silica lay 0.5 eV too low on silicon, on average, and 0.5 eV too high on germanium. Barriers for holes were 0.7 eV too high on average, and Al₂O₃'s and HfO₂'s on silicon 0.9 to 2.3 eV too high. Nine of the alloy channels weren't compared, SiGe among them. The channel's gap, which the barrier for electrons subtracts, is unchecked, as are the density, the permittivity and the bonds.", "properties": {}}, "caveats": ["The potential feels no long-range field, and it sets where the ions near the interface end up, and so the interface's dipole. Melting eight pairs again in r²SCAN moved their mean barriers by up to 0.7 eV, and the standard errors leave that out.", "A stack has a gap if r²SCAN gives it over 0.3 eV at its one k-point. The others are averaged in, and the mean is unsound if they are the majority.", "By our own rule, a cell is partly crystallised if its cations' strongest Bragg peak is over half a perfect crystal's. Glassy ones have 0.15 to 0.4 of it, and some lie between.", "The hybrid's gaps of these glasses can miss those of real films by about 2 eV either way. Silica's is 9.9 eV against a measured 8.9 (Afanas'ev and Stesmans, 2000)."], "against_photoemission": "This very pair wasn't compared. In the check's AlLaO₃ on Si, the insulator's conduction edge over the channel's valence edge is within 0.1 eV of one group's measured value, and the barrier for holes is 0.36 eV above what follows from that group's gap of the insulator. In the check's LaLuO₃ on Si, the insulator's conduction edge over the channel's valence edge is 0.12 eV below one group's measured value, and the barrier for holes is 0.21 eV above what follows from that group's gap of the insulator. In the check's LaScO₃ on Si, the insulator's conduction edge over the channel's valence edge is 0.18 eV below one group's measured value, and the barrier for holes is within 0.1 eV of what follows from that group's gap of the insulator. This design may miss by another amount.", "this_stack": {"electron_barrier_ev": 2.197, "hole_barrier_ev": 2.788, "r2scan_gap_at_one_k_point_ev": 1.183}, "mean_of_all_stacks": {"electron_barrier_ev": 2.441, "hole_barrier_ev": 2.543, "percent_with_a_gap": 100.0}, "partly_crystallised": false, "strongest_bragg_peak_of_the_cations": 0.147, "mean_atom_of_the_channel_faces": {"bonds_to_insulator_anions": 2.125, "bonds_to_insulator_cations": 0.0, "bonds_along_the_face": 0.0, "share_with_under_four_bonds": 0.0}, "largest_force_left_ev_angstrom": 0.119, "quench_ps": 15.0, "structure_from_learned_potential": {"lattice_angstrom": [[10.99, 0.0, 0.0], [0.0, 10.99, 0.0], [0.0, 0.0, 30.554]], "sites_fractional": [["Si", 0.0285, 0.0291, 0.4485], ["Si", 0.2366, 0.2306, 0.4452], ["Si", 0.9598, 0.4878, 0.4522], ["Si", 0.2723, 0.7795, 0.4477], ["Si", 0.4824, 0.9805, 0.4442], ["Si", 0.7682, 0.267, 0.4496], ["Si", 0.5207, 0.5235, 0.4533], ["Si", 0.7341, 0.7238, 0.4487], ["Ge", 0.1157, 0.3789, 0.4086], ["Si", 0.3792, 0.1271, 0.4021], ["Ge", 0.1227, 0.8761, 0.4041], ["Si", 0.3803, 0.63, 0.4078], ["Ge", 0.6192, 0.3739, 0.4077], ["Si", 0.8827, 0.1333, 0.4054], ["Ge", 0.6263, 0.8675, 0.4041], ["Si", 0.8722, 0.624, 0.4028], ["Si", 0.0015, 0.2534, 0.359], ["Ge", 0.2511, 0.0016, 0.358], ["Si", 0.9985, 0.7494, 0.3597], ["Ge", 0.2509, 0.5032, 0.3626], ["Si", 0.5014, 0.2523, 0.3594], ["Ge", 0.7543, 0.003, 0.3611], ["Si", 0.4986, 0.7472, 0.3588], ["Ge", 0.7464, 0.4966, 0.3591], ["Si", 0.1236, 0.1264, 0.3147], ["Si", 0.3764, 0.3736, 0.3147], ["Si", 0.1236, 0.6264, 0.3147], ["Si", 0.3764, 0.8736, 0.3147], ["Si", 0.6236, 0.1264, 0.3147], ["Si", 0.8764, 0.3736, 0.3147], ["Si", 0.6236, 0.6264, 0.3147], ["Si", 0.8764, 0.8736, 0.3147], ["Si", 0.9986, 0.0014, 0.2708], ["Si", 0.2514, 0.2486, 0.2708], ["Si", 0.9986, 0.5014, 0.2708], ["Si", 0.2514, 0.7486, 0.2708], ["Si", 0.4986, 0.0014, 0.2708], ["Si", 0.7514, 0.2486, 0.2708], ["Si", 0.4986, 0.5014, 0.2708], ["Si", 0.7514, 0.7486, 0.2708], ["Ge", 0.1236, 0.3736, 0.2258], ["Si", 0.3764, 0.1264, 0.2258], ["Ge", 0.1236, 0.8736, 0.2258], ["Si", 0.3764, 0.6264, 0.2258], ["Ge", 0.6236, 0.3736, 0.2258], ["Si", 0.8764, 0.1264, 0.2258], ["Ge", 0.6236, 0.8736, 0.2258], ["Si", 0.8764, 0.6264, 0.2258], ["Si", 0.9986, 0.2486, 0.1798], ["Ge", 0.2514, 0.0014, 0.1798], ["Si", 0.9986, 0.7486, 0.1798], ["Ge", 0.2514, 0.5014, 0.1798], ["Si", 0.4986, 0.2486, 0.1798], ["Ge", 0.7514, 0.0014, 0.1798], ["Si", 0.4986, 0.7486, 0.1798], ["Ge", 0.7514, 0.5014, 0.1798], ["Si", 0.1236, 0.1264, 0.1349], ["Si", 0.3764, 0.3736, 0.1349], ["Si", 0.1236, 0.6264, 0.1349], ["Si", 0.3764, 0.8736, 0.1349], ["Si", 0.6236, 0.1264, 0.1349], ["Si", 0.8764, 0.3736, 0.1349], ["Si", 0.6236, 0.6264, 0.1349], ["Si", 0.8764, 0.8736, 0.1349], ["Si", 0.9974, 0.0057, 0.0887], ["Si", 0.2485, 0.2532, 0.0897], ["Si", 0.0037, 0.4957, 0.0917], ["Si", 0.2519, 0.7481, 0.0914], ["Si", 0.5026, 0.9993, 0.0915], ["Si", 0.7582, 0.2472, 0.0895], ["Si", 0.4979, 0.5068, 0.088], ["Si", 0.7445, 0.7569, 0.0905], ["Ge", 0.1056, 0.3571, 0.0423], ["Si", 0.3853, 0.1335, 0.0483], ["Ge", 0.1268, 0.8726, 0.047], ["Si", 0.3686, 0.6326, 0.0415], ["Ge", 0.6345, 0.3801, 0.0453], ["Si", 0.8886, 0.1388, 0.0394], ["Ge", 0.601, 0.8609, 0.0425], ["Si", 0.8867, 0.6355, 0.0523], ["Si", 0.9776, 0.2756, 0.9755], ["Ge", 0.2701, 0.9936, 0.0047], ["Si", 0.0148, 0.734, 0.0028], ["Ge", 0.2121, 0.5152, 0.0005], ["Si", 0.5254, 0.2366, 0.0033], ["Ge", 0.7245, 0.0211, 0.0043], ["Si", 0.4266, 0.7551, 0.9802], ["Ge", 0.7931, 0.498, 0.0031], ["O", 0.8341, 0.8732, 0.8722], ["La", 0.2959, 0.8218, 0.6999], ["La", 0.1432, 0.4049, 0.5396], ["O", 0.6607, 0.057, 0.5604], ["O", 0.2328, 0.8611, 0.5693], ["La", 0.4809, 0.9004, 0.7886], ["Be", 0.8503, 0.4304, 0.7984], ["Be", 0.1822, 0.1586, 0.9256], ["O", 0.094, 0.3909, 0.6132], ["O", 0.5053, 0.2299, 0.5264], ["O", 0.3796, 0.0869, 0.7656], ["O", 0.8801, 0.6374, 0.7061], ["O", 0.2484, 0.5664, 0.7999], ["La", 0.2639, 0.2652, 0.6437], ["O", 0.184, 0.6285, 0.8826], ["La", 0.2866, 0.1875, 0.8306], ["O", 0.9065, 0.0972, 0.8524], ["Be", 0.7754, 0.235, 0.7429], ["La", 0.608, 0.3706, 0.8057], ["O", 0.1129, 0.0152, 0.8043], ["O", 0.3869, 0.7513, 0.8355], ["O", 0.8076, 0.3834, 0.7521], ["Be", 0.267, 0.7252, 0.5414], ["O", 0.9725, 0.8168, 0.8046], ["La", 0.6072, 0.8164, 0.5432], ["Be", 0.3735, 0.0734, 0.7117], ["O", 0.1049, 0.6326, 0.9804], ["O", 0.75, 0.5641, 0.9513], ["O", 0.5059, 0.1897, 0.8821], ["Be", 0.0508, 0.101, 0.8412], ["O", 0.5995, 0.6508, 0.8695], ["O", 0.9314, 0.8854, 0.5837], ["Be", 0.6828, 0.6625, 0.8288], ["O", 0.4716, 0.3044, 0.96], ["O", 0.6197, 0.2153, 0.7497], ["La", 0.7403, 0.7728, 0.9285], ["O", 0.4163, 0.2167, 0.7008], ["O", 0.2399, 0.0393, 0.6871], ["O", 0.8531, 0.3861, 0.4643], ["La", 0.1633, 0.6012, 0.6383], ["O", 0.9121, 0.4112, 0.9738], ["Be", 0.2859, 0.5874, 0.915], ["Be", 0.5081, 0.065, 0.8606], ["La", 0.4505, 0.5497, 0.5926], ["O", 0.2616, 0.471, 0.9455], ["O", 0.0581, 0.2362, 0.8137], ["O", 0.413, 0.7283, 0.5485], ["O", 0.3605, 0.3627, 0.5663], ["O", 0.3417, 0.6975, 0.9402], ["O", 0.3885, 0.5361, 0.8755], ["O", 0.9413, 0.1735, 0.6195], ["Be", 0.2065, 0.359, 0.9159], ["O", 0.7942, 0.778, 0.4931], ["O", 0.6586, 0.6356, 0.575], ["O", 0.5924, 0.3701, 0.5962], ["O", 0.6381, 0.0326, 0.6479], ["O", 0.6678, 0.7714, 0.7963], ["La", 0.8676, 0.4633, 0.8915], ["O", 0.4035, 0.7039, 0.7503], ["Be", 0.4638, 0.2082, 0.752], ["O", 0.943, 0.0111, 0.6817], ["La", 0.3455, 0.4753, 0.7357], ["O", 0.4718, 0.4652, 0.4981], ["O", 0.4696, 0.9282, 0.5889], ["Be", 0.9436, 0.7947, 0.8567], ["O", 0.8901, 0.2019, 0.9407], ["O", 0.8586, 0.4167, 0.6223], ["O", 0.6247, 0.0258, 0.839], ["O", 0.6685, 0.3855, 0.8948], ["La", 0.7574, 0.4503, 0.5602], ["O", 0.2, 0.7991, 0.7781], ["O", 0.9863, 0.4653, 0.8121], ["O", 0.7299, 0.1978, 0.4946], ["O", 0.141, 0.1228, 0.462], ["O", 0.1008, 0.2802, 0.944], ["La", 0.6783, 0.6395, 0.7354], ["La", 0.3473, 0.0646, 0.5441], ["La", 0.069, 0.1159, 0.7371], ["La", 0.607, 0.2408, 0.6663], ["O", 0.467, 0.1638, 0.6067], ["O", 0.1326, 0.0921, 0.8827], ["Be", 0.9019, 0.2084, 0.8163], ["La", 0.9425, 0.4146, 0.6923], ["O", 0.2028, 0.6036, 0.562], ["La", 0.8684, 0.8181, 0.6623], ["O", 0.0721, 0.8331, 0.8827], ["O", 0.6791, 0.8302, 0.6959], ["O", 0.554, 0.4806, 0.7423], ["O", 0.114, 0.2862, 0.7027], ["Be", 0.5937, 0.9378, 0.6824], ["O", 0.0906, 0.7956, 0.6624], ["O", 0.5579, 0.7196, 0.9608], ["O", 0.6238, 0.1424, 0.9818], ["O", 0.4102, 0.3123, 0.786], ["O", 0.6272, 0.6268, 0.4666], ["O", 0.3371, 0.47, 0.6546], ["O", 0.9407, 0.3105, 0.5501], ["Be", 0.4136, 0.3392, 0.5153], ["O", 0.3885, 0.0008, 0.8525], ["O", 0.467, 0.9543, 0.7052], ["O", 0.3513, 0.7308, 0.6334], ["Be", 0.0762, 0.3694, 0.829], ["La", 0.8679, 0.1022, 0.5514], ["O", 0.1888, 0.0414, 0.9573], ["Be", 0.4601, 0.6505, 0.8583], ["O", 0.863, 0.1468, 0.7708], ["Be", 0.0658, 0.6906, 0.8904], ["O", 0.2062, 0.7416, 0.4927], ["O", 0.2913, 0.2864, 0.4901], ["Be", 0.3083, 0.6998, 0.7929], ["O", 0.2931, 0.2403, 0.9101], ["Be", 0.1026, 0.8786, 0.8007], ["Be", 0.4917, 0.279, 0.5763], ["O", 0.1418, 0.5541, 0.7117], ["Be", 0.8858, 0.1309, 0.6633], ["O", 0.979, 0.979, 0.4952], ["Be", 0.3679, 0.8194, 0.5918], ["O", 0.8188, 0.3152, 0.8336], ["La", 0.9721, 0.9928, 0.9252], ["O", 0.1953, 0.1385, 0.583], ["O", 0.9326, 0.6588, 0.8788], ["O", 0.997, 0.551, 0.4982], ["Be", 0.2459, 0.5272, 0.85], ["O", 0.3706, 0.8886, 0.4605], ["La", 0.0452, 0.634, 0.7703], ["La", 0.8003, 0.9573, 0.8034], ["O", 0.7538, 0.549, 0.8114], ["La", 0.0007, 0.7769, 0.5227], ["La", 0.7206, 0.1718, 0.8979], ["Be", 0.426, 0.2384, 0.9188], ["O", 0.5415, 0.0187, 0.4906], ["La", 0.1068, 0.9801, 0.6218], ["Be", 0.961, 0.3189, 0.6025], ["O", 0.8146, 0.2224, 0.691], ["O", 0.1793, 0.3965, 0.8625], ["La", 0.2758, 0.8678, 0.8938], ["O", 0.9375, 0.8034, 0.9656], ["La", 0.5402, 0.504, 0.9332], ["Be", 0.5616, 0.0423, 0.6034], ["O", 0.3806, 0.8988, 0.9734], ["O", 0.7582, 0.9827, 0.9476], ["Be", 0.6084, 0.132, 0.5173]]}, "structure_after_r2scan": {"lattice_angstrom": [[10.99, 0.0, 0.0], [0.0, 10.99, 0.0], [0.0, 0.0, 30.554]], "sites_fractional": [["Si", 0.0279, 0.0244, 0.4491], ["Si", 0.2325, 0.2267, 0.4455], ["Si", 0.9548, 0.4824, 0.4522], ["Si", 0.2696, 0.7771, 0.4478], ["Si", 0.4787, 0.9763, 0.4452], ["Si", 0.7644, 0.2622, 0.4504], ["Si", 0.5173, 0.5186, 0.4543], ["Si", 0.7301, 0.7193, 0.449], ["Ge", 0.1126, 0.3755, 0.4091], ["Si", 0.3773, 0.1249, 0.4029], ["Ge", 0.1209, 0.8736, 0.4041], ["Si", 0.3785, 0.6274, 0.4084], ["Ge", 0.6161, 0.3699, 0.4082], ["Si", 0.8809, 0.1294, 0.4065], ["Ge", 0.6233, 0.8653, 0.4049], ["Si", 0.8701, 0.6219, 0.4034], ["Si", 0.9987, 0.2506, 0.3592], ["Ge", 0.2499, 0.9999, 0.3581], ["Si", 0.9966, 0.7473, 0.3595], ["Ge", 0.2489, 0.5013, 0.3626], ["Si", 0.4988, 0.2496, 0.3591], ["Ge", 0.7524, 0.0008, 0.3613], ["Si", 0.4972, 0.7452, 0.3589], ["Ge", 0.7445, 0.4943, 0.3592], ["Si", 0.1236, 0.1264, 0.3147], ["Si", 0.3764, 0.3736, 0.3147], ["Si", 0.1236, 0.6264, 0.3147], ["Si", 0.3764, 0.8736, 0.3147], ["Si", 0.6236, 0.1264, 0.3147], ["Si", 0.8764, 0.3736, 0.3147], ["Si", 0.6236, 0.6264, 0.3147], ["Si", 0.8764, 0.8736, 0.3147], ["Si", 0.9986, 0.0014, 0.2708], ["Si", 0.2514, 0.2486, 0.2708], ["Si", 0.9986, 0.5014, 0.2708], ["Si", 0.2514, 0.7486, 0.2708], ["Si", 0.4986, 0.0014, 0.2708], ["Si", 0.7514, 0.2486, 0.2708], ["Si", 0.4986, 0.5014, 0.2708], ["Si", 0.7514, 0.7486, 0.2708], ["Ge", 0.1236, 0.3736, 0.2258], ["Si", 0.3764, 0.1264, 0.2258], ["Ge", 0.1236, 0.8736, 0.2258], ["Si", 0.3764, 0.6264, 0.2258], ["Ge", 0.6236, 0.3736, 0.2258], ["Si", 0.8764, 0.1264, 0.2258], ["Ge", 0.6236, 0.8736, 0.2258], ["Si", 0.8764, 0.6264, 0.2258], ["Si", 0.9986, 0.2486, 0.1798], ["Ge", 0.2514, 0.0014, 0.1798], ["Si", 0.9986, 0.7486, 0.1798], ["Ge", 0.2514, 0.5014, 0.1798], ["Si", 0.4986, 0.2486, 0.1798], ["Ge", 0.7514, 0.0014, 0.1798], ["Si", 0.4986, 0.7486, 0.1798], ["Ge", 0.7514, 0.5014, 0.1798], ["Si", 0.1236, 0.1264, 0.1349], ["Si", 0.3764, 0.3736, 0.1349], ["Si", 0.1236, 0.6264, 0.1349], ["Si", 0.3764, 0.8736, 0.1349], ["Si", 0.6236, 0.1264, 0.1349], ["Si", 0.8764, 0.3736, 0.1349], ["Si", 0.6236, 0.6264, 0.1349], ["Si", 0.8764, 0.8736, 0.1349], ["Si", 0.998, 0.0046, 0.0892], ["Si", 0.2482, 0.2522, 0.0902], ["Si", 0.0042, 0.4944, 0.0927], ["Si", 0.252, 0.7466, 0.0922], ["Si", 0.5024, 0.9988, 0.0918], ["Si", 0.7577, 0.2463, 0.0892], ["Si", 0.4991, 0.5043, 0.0886], ["Si", 0.7438, 0.7561, 0.0912], ["Ge", 0.1025, 0.352, 0.0438], ["Si", 0.381, 0.1292, 0.0483], ["Ge", 0.1245, 0.8689, 0.0481], ["Si", 0.3663, 0.6258, 0.0434], ["Ge", 0.6312, 0.3761, 0.0447], ["Si", 0.8847, 0.1305, 0.0389], ["Ge", 0.5969, 0.8547, 0.0439], ["Si", 0.8826, 0.6312, 0.0537], ["Si", 0.9697, 0.2638, 0.9791], ["Ge", 0.2685, 0.9847, 0.0052], ["Si", 0.012, 0.7284, 0.005], ["Ge", 0.2091, 0.5084, 0.0036], ["Si", 0.5225, 0.2291, 0.0035], ["Ge", 0.7205, 0.0101, 0.0059], ["Si", 0.4285, 0.7425, 0.9834], ["Ge", 0.7926, 0.4918, 0.0046], ["O", 0.8311, 0.8613, 0.8736], ["La", 0.2817, 0.7994, 0.7016], ["La", 0.1323, 0.3936, 0.5389], ["O", 0.6538, 0.0534, 0.5624], ["O", 0.2259, 0.8507, 0.5691], ["La", 0.4705, 0.8832, 0.7898], ["Be", 0.8406, 0.417, 0.7993], ["Be", 0.177, 0.1447, 0.9266], ["O", 0.0817, 0.3785, 0.6137], ["O", 0.4977, 0.2228, 0.5277], ["O", 0.3678, 0.0721, 0.767], ["O", 0.8736, 0.6182, 0.7061], ["O", 0.2369, 0.5515, 0.8028], ["La", 0.2544, 0.2529, 0.6432], ["O", 0.1809, 0.6186, 0.887], ["La", 0.2783, 0.173, 0.8319], ["O", 0.8981, 0.0864, 0.8538], ["Be", 0.7655, 0.2179, 0.7435], ["La", 0.5996, 0.3543, 0.8048], ["O", 0.0983, 0.003, 0.8045], ["O", 0.3792, 0.7351, 0.8379], ["O", 0.7967, 0.3668, 0.753], ["Be", 0.2586, 0.7142, 0.5411], ["O", 0.965, 0.7993, 0.8059], ["La", 0.5988, 0.8002, 0.5422], ["Be", 0.3604, 0.0559, 0.7128], ["O", 0.105, 0.6285, 0.9837], ["O", 0.7501, 0.5523, 0.9523], ["O", 0.4953, 0.1834, 0.8791], ["Be", 0.0417, 0.0903, 0.8416], ["O", 0.5913, 0.6366, 0.8713], ["O", 0.9215, 0.8733, 0.5835], ["Be", 0.674, 0.6472, 0.8301], ["O", 0.4706, 0.2916, 0.9589], ["O", 0.6098, 0.1978, 0.7508], ["La", 0.7393, 0.76, 0.9296], ["O", 0.4045, 0.1996, 0.7018], ["O", 0.2262, 0.0245, 0.6889], ["O", 0.847, 0.3827, 0.465], ["La", 0.1517, 0.5858, 0.6376], ["O", 0.9137, 0.4048, 0.9779], ["Be", 0.284, 0.5725, 0.9179], ["Be", 0.4999, 0.0546, 0.8603], ["La", 0.4411, 0.5377, 0.5934], ["O", 0.2535, 0.4586, 0.9487], ["O", 0.0498, 0.2246, 0.8148], ["O", 0.404, 0.7146, 0.5489], ["O", 0.3514, 0.3531, 0.5671], ["O", 0.3506, 0.6807, 0.9417], ["O", 0.3803, 0.5188, 0.8775], ["O", 0.9334, 0.16, 0.6201], ["Be", 0.1966, 0.3462, 0.9193], ["O", 0.7886, 0.7714, 0.4943], ["O", 0.6486, 0.6215, 0.5761], ["O", 0.5803, 0.357, 0.5991], ["O", 0.6235, 0.0162, 0.6491], ["O", 0.6595, 0.7579, 0.7983], ["La", 0.8666, 0.4448, 0.8939], ["O", 0.3976, 0.6893, 0.7535], ["Be", 0.4502, 0.1924, 0.7528], ["O", 0.933, 0.9961, 0.6822], ["La", 0.3377, 0.4633, 0.736], ["O", 0.471, 0.4578, 0.4994], ["O", 0.4625, 0.9159, 0.5877], ["Be", 0.9383, 0.78, 0.8581], ["O", 0.8791, 0.2042, 0.9406], ["O", 0.8448, 0.398, 0.6208], ["O", 0.6175, 0.0121, 0.8403], ["O", 0.6669, 0.3727, 0.8975], ["La", 0.7422, 0.4306, 0.5586], ["O", 0.1945, 0.7871, 0.7817], ["O", 0.9774, 0.4525, 0.812], ["O", 0.7223, 0.1966, 0.4959], ["O", 0.14, 0.1178, 0.4639], ["O", 0.0962, 0.2605, 0.9487], ["La", 0.6703, 0.6262, 0.7367], ["La", 0.3386, 0.054, 0.5428], ["La", 0.0605, 0.107, 0.7373], ["La", 0.5943, 0.2232, 0.667], ["O", 0.4542, 0.1507, 0.6073], ["O", 0.1242, 0.0822, 0.8833], ["Be", 0.8924, 0.1953, 0.817], ["La", 0.922, 0.3975, 0.6906], ["O", 0.1888, 0.5959, 0.5617], ["La", 0.857, 0.8055, 0.6611], ["O", 0.0666, 0.8207, 0.8843], ["O", 0.6701, 0.817, 0.698], ["O", 0.5468, 0.4653, 0.7403], ["O", 0.1036, 0.2866, 0.7058], ["Be", 0.5805, 0.9214, 0.6837], ["O", 0.0751, 0.7804, 0.6602], ["O", 0.5621, 0.705, 0.9659], ["O", 0.6198, 0.131, 0.9839], ["O", 0.4, 0.2985, 0.7864], ["O", 0.6234, 0.6223, 0.4679], ["O", 0.3265, 0.454, 0.6554], ["O", 0.9349, 0.2954, 0.5497], ["Be", 0.4076, 0.3321, 0.5159], ["O", 0.381, 0.9866, 0.8547], ["O", 0.454, 0.9371, 0.7071], ["O", 0.3419, 0.72, 0.6337], ["Be", 0.0674, 0.3578, 0.83], ["La", 0.8602, 0.0882, 0.5508], ["O", 0.1874, 0.0241, 0.9566], ["Be", 0.4515, 0.6336, 0.8603], ["O", 0.8536, 0.1325, 0.7718], ["Be", 0.0605, 0.6787, 0.8932], ["O", 0.2024, 0.7337, 0.4922], ["O", 0.2863, 0.2836, 0.4905], ["Be", 0.2994, 0.6844, 0.7954], ["O", 0.2855, 0.2297, 0.9115], ["Be", 0.0936, 0.8654, 0.8022], ["Be", 0.4801, 0.2676, 0.5777], ["O", 0.1666, 0.5859, 0.7133], ["Be", 0.8761, 0.115, 0.6633], ["O", 0.9783, 0.9708, 0.4955], ["Be", 0.3605, 0.8079, 0.5914], ["O", 0.8101, 0.302, 0.8344], ["La", 0.9659, 0.9857, 0.9253], ["O", 0.1889, 0.1262, 0.5831], ["O", 0.9278, 0.6449, 0.8816], ["O", 0.9912, 0.5426, 0.4991], ["Be", 0.2345, 0.5143, 0.853], ["O", 0.3652, 0.8873, 0.463], ["La", 0.0387, 0.621, 0.7707], ["La", 0.7928, 0.943, 0.805], ["O", 0.7431, 0.5346, 0.8113], ["La", 0.9973, 0.7659, 0.5225], ["La", 0.7105, 0.1617, 0.8993], ["Be", 0.4194, 0.2303, 0.9175], ["O", 0.5385, 0.0134, 0.4917], ["La", 0.0998, 0.9652, 0.6218], ["Be", 0.952, 0.3037, 0.6015], ["O", 0.8042, 0.2062, 0.6917], ["O", 0.1611, 0.3869, 0.8668], ["La", 0.2716, 0.8502, 0.8965], ["O", 0.9352, 0.7969, 0.9674], ["La", 0.5385, 0.4945, 0.9345], ["Be", 0.5514, 0.0293, 0.6034], ["O", 0.377, 0.8841, 0.9758], ["O", 0.7531, 0.9715, 0.9492], ["Be", 0.6019, 0.1265, 0.5185]]}, "definitions": "The barrier for holes is the channel's valence edge less the insulator's, and that for electrons is the insulator's conduction edge less the channel's. By our own rule, the glass's valence edge passes over one filled level for every 20 anions, which in oxides usually puts it 0.2 to 0.7 eV under the highest, and with nitrogen can put it further. Its conduction edge passes over up to as many empty levels that are spread over fewer than ten atoms.", "run_times": ["r²SCAN and HSE06 on the channel's crystal in our DFT code (8 atoms): 120 s on 16 vCPUs (Intel Xeon).", "melt, quench and vibrations of the glass with PET-MAD, 6 runs (108 atoms): 2,300 to 4,019 s each on 4 vCPUs (AMD EPYC).", "r²SCAN relaxation of the glass in our DFT code, 6 runs (108 atoms): 173 to 615 s each on 16 vCPUs (AMD EPYC, Intel Xeon).", "levels of the glass in our DFT code, once with HSE06 and twice with dielectric-dependent PBE0, 6 runs (108 atoms): 226 to 389 s each on 16 vCPUs (AMD EPYC, Intel Xeon).", "melt and quench of the insulator on the channel with PET-MAD, 10 runs (230 atoms): 471 to 2,095 s each on 16 vCPUs (AMD EPYC, Intel Xeon).", "r²SCAN relaxation of the stack in our DFT code, 10 runs (230 atoms): 203 to 580 s each on 16 vCPUs (Intel Xeon)."]}